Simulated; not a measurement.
{"formula": "La2PtCuSn4", "space_group": "Amm2", "property": "Mössbauer parameters", "of": {"nucleus": "119Sn"}, "method": {"name": "r²SCAN", "program": "dft", "known_error": "In our tests its isomer shifts missed 27 measured ones by 0.12 mm/s on average, and its splittings were typically a quarter off, and too large for tin(II)."}, "notes": ["The parameters are for atoms at rest. Velocities are for the γ ray of 23.87 keV. The splitting has the sign of eQVzz, for the excited level's tabulated quadrupole moment Q of −132 mb (Stone, IAEA, INDC(NDS)-0833, 2021). A site's number counts its element's sites in the structure's order.", "The isomer shift is against CaSnO₃ or SnO₂, from the density at the nucleus by a straight line that is fitted to the measured shifts of 27 sites. How well it ranks similar crystals hasn't been tested.", "Spin–orbit coupling is left out, which can move the gradients at and beside Pt and Sn. In our tests it moved some heavy elements' by next to nothing, and Bi's in Bi₂Se₃ by over half."], "values": {"sites": {"Sn1": {"isomer_shift_mm_per_s": 1.78, "quadrupole_splitting_mm_per_s": 1.46, "Vzz_1e21_V_per_m2": -16.2, "asymmetry": 0.75, "Vzz_axis": "along c"}, "Sn2": {"isomer_shift_mm_per_s": 1.82, "quadrupole_splitting_mm_per_s": -0.93, "Vzz_1e21_V_per_m2": 10.9, "asymmetry": 0.38, "Vzz_axis": "along a"}, "Sn3": {"isomer_shift_mm_per_s": 1.85, "quadrupole_splitting_mm_per_s": -1.06, "Vzz_1e21_V_per_m2": 12.7, "asymmetry": 0.17, "Vzz_axis": "along a"}, "Sn4": {"isomer_shift_mm_per_s": 1.76, "quadrupole_splitting_mm_per_s": 1.35, "Vzz_1e21_V_per_m2": -15.5, "asymmetry": 0.54, "Vzz_axis": "along c"}}, "mean_isomer_shift_mm_per_s": 1.8}, "structure": {"cell": {"a": 4.63, "b": 4.544, "c": 18.945}, "sites": [["La", "2a", 0, 0, 0], ["La", "2b", 0.5, 0, 0.2159], ["Pt", "2a", 0, 0, 0.7898], ["Cu", "2b", 0.5, 0, 0.435], ["Sn", "2a", 0, 0, 0.3638], ["Sn", "2a", 0, 0, 0.6525], ["Sn", "2b", 0.5, 0, 0.5676], ["Sn", "2b", 0.5, 0, 0.8621]], "relaxed_in": "r²SCAN", "starting_structure": "a calculated one from the Open Quantum Materials Database"}, "ground_state": {"method": "r²SCAN", "program": "dft", "energy_above_hull_meV_per_atom": 9, "magnetic_order": "none"}, "notes_on_the_results": {"notes": ["By Löwdin's projections, Sn1's valence shell holds 1.41 s and 2.88 p electrons, of which the p orbital along the axis of Vzz holds 1.12 electrons, and the two across it 0.88 each on average; Sn3's valence shell holds 1.37 s and 3.00 p electrons, of which the p orbital along the axis of Vzz holds 0.86 electrons, and the two across it 1.07 each on average; Sn4's valence shell holds 1.41 s and 2.90 p electrons, of which the p orbital along the axis of Vzz holds 1.12 electrons, and the two across it 0.89 each on average. These counts move charge from anions to cations, so they compare only between sites with like neighbours, and to about 0.03 electron. In our tests such counts followed large changes of a gradient, but not always those of about 10%. In a few test crystals an s electron was worth about +3.6 mm/s of shift, and a p electron −0.4."]}, "run_times": {"this_property": ["r²SCAN single point with electric field gradients, 2 runs (8 atoms): 26 s (1,050 k-points) and 51 s (1,944 k-points) on 16 vCPUs (AMD EPYC).", "r²SCAN single point (8 atoms, 540 k-points): 73 s on 4 vCPUs (AMD EPYC).", "Together these used 25 vCPU-minutes."]}}